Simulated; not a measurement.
{"formula": "MgZnS2", "space_group": "Pna2_1", "property": "dielectric response", "method": {"name": "r²SCAN perturbation theory, at 0 K", "program": "dft", "known_error": "In our tests against measurements, in r²SCAN, electronic permittivities of main-group and closed-shell compounds were typically 4% too high (65 crystals), and static ones under 20 were 4% off (85, mostly measured at room temperature)."}, "notes": ["The indices and the reflectance, at normal incidence, hold well below the gap and above the vibrations, and the polarisability is by Clausius and Mossotti's relation. A single permittivity is a mean over directions, and the single index and the reflectance follow from the mean electronic permittivity. The principal indices are listed lowest first, and the birefringence is their spread.", "Tensors have x along a and y in the plane of a and b, and a Born tensor is that of the atom at its site's listed position, with a row for each direction of the field. An element's sites are numbered in the structure's order.", "The listed frequencies are harmonic, at Γ and transverse, with each degenerate set given once. Stability away from Γ wasn't calculated.", "The static permittivity is for a cell that keeps its shape, so it leaves out any part from a piezoelectric strain.", "The remaining notes are on the crystal's structure and ground state.", "The gap in r²SCAN is typically 20 to 30% too narrow, by our tests."], "caution": "Some of these results are doubtful; see the notes after them.", "structure": {"cell": {"a": 6.774, "b": 7.842, "c": 6.363}, "sites": [["Mg", "4a", 0.0871, 0.1236, 0], ["Zn", "4a", 0.0802, 0.6258, 0.0021], ["S", "4a", 0.0743, 0.6183, 0.3703], ["S", "4a", 0.091, 0.1321, 0.3857]], "relaxed_in": "r²SCAN", "starting_structure": "a calculated one from the Alexandria database"}, "values": {"static_permittivity": 7.36, "electronic_permittivity": 4.49, "ionic_permittivity": 2.88, "refractive_index": 2.12, "principal_refractive_indices": [2.109, 2.115, 2.131], "birefringence": 0.022, "reflectance_below_the_gap": 0.129, "electronic_polarisability_Å3_per_formula_unit": 10.8, "static_permittivity_tensor": [[7.25, 0, 0], [0, 7.17, 0], [0, 0, 7.68]], "electronic_permittivity_tensor": [[4.47, 0, 0], [0, 4.45, 0], [0, 0, 4.54]], "born_charges_e": [{"site": "Mg", "mean": 1.95, "tensor": [[1.88, 0.13, 0.03], [-0.05, 1.96, 0.08], [-0.06, -0.1, 2.0]]}, {"site": "Zn", "mean": 1.95, "tensor": [[1.97, -0.14, -0.03], [0.05, 1.88, -0.11], [0.06, 0.11, 2.0]]}, {"site": "S1", "mean": -1.94, "tensor": [[-1.8, -0.02, 0.04], [-0.11, -1.93, 0.08], [0.02, 0.07, -2.08]]}, {"site": "S2", "mean": -1.96, "tensor": [[-2.05, 0.01, -0.04], [0.11, -1.91, -0.07], [-0.02, -0.06, -1.92]]}], "infrared_active_frequencies_cm-1": [75, 76, 103, 106, 108, 116, 121, 135, 141, 156, 189, 229, 231, 236, 245, 271, 279, 289, 289, 292, 294, 299, 308, 316, 332, 337, 338, 339, 347, 347, 349, 351, 358], "permittivity_that_each_adds": [0.0, 0.0, 0.0, 0.0, 0.0, 0.0, 0.0, 0.06, 0.04, 0.01, 0.01, 0.07, 0.12, 0.01, 0.01, 0.01, 0.0, 0.05, 0.0, 0.51, 0.64, 0.31, 0.03, 0.0, 0.16, 0.03, 0.32, 0.13, 0.08, 0.06, 0.0, 0.04, 0.17], "other_optical_frequencies_cm-1": [77, 92, 126, 133, 186, 222, 283, 296, 304, 337, 347, 363], "highest_polar_longitudinal_frequency_cm-1": 406}, "ground_state": {"method": "r²SCAN", "program": "dft", "energy_above_hull_meV_per_atom": 23, "magnetic_order": "none"}, "notes_on_the_results": {"notes": ["The k-mesh may be coarse for the vibrations. It wasn't refined further, since a small error in their forces would change the static permittivity by under 4%.", "Of the 2.88 that the ions add to the mean permittivity, 0.64 comes from the vibration at 294 cm⁻¹ (kinetic energy 70% S, 16% Zn and 15% Mg), 0.51 from that at 292 cm⁻¹ (71% S, 16% Zn and 13% Mg) and 0.32 from that at 338 cm⁻¹ (53% S and 45% Mg). The lowest vibration that adds 0.1 or more is at 231 cm⁻¹ (43% Zn, 32% Mg and 25% S), and adds 0.12. The polar vibrations' mean frequency, weighted by what each adds and taken over inverse squares, is 292 cm⁻¹. That leaves out those under 141 cm⁻¹, which together add only 0.07.", "The lowest optical vibration's kinetic energy is 53% Zn, 33% S and 14% Mg, and the highest one's 50% Mg and 49% S."]}, "run_times": {"this_property": ["r²SCAN DFPT Γ-point phonons, permittivity and Born charges with their ground state (16 atoms, 36 k-points, further k-points of its own for the field's response): 67 s on 16 vCPUs (AMD EPYC)."]}}